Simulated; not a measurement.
{"formula": "KC3O4N3", "space_group": "C2/m", "property": "point defect", "of": {"defect": "Cl on O's site", "site": ["O", "8j", 0.1917, 0.2518, 0.6901]}, "method": {"name": "DD-RSH-CAM supercell at one k-point, with the atoms held where r²SCAN left them after a search in PBEsol, and corrected for its size", "program": "VASP 6.6.1, with our DFT code for the band gap and the permittivities, our DFT code for the step to the valence-band top, and pydefect 0.10.1 for the correction", "known_error": "Seventeen donors' levels were 0.19 eV from measured ones on average, but the six deeper than 0.1 eV were 0.4 off and the worst 1.7. Any check of this hybrid's levels against measurement, here or in the notes, used r²SCAN's step from the supercell's highest filled level to the valence-band top. None was repeated with the hybrid's own step, which is used here. That step is calculated in our DFT code, and is taken to be the same in VASP."}, "notes": ["Charges from +1 to −1 were calculated, in a supercell of 66 atoms whose images lie 9.7 Å apart. There, at one mean-value k-point, away from Γ, VASP relaxed eleven defect structures with PBEsol, and then, with r²SCAN, the best at each charge that the defect held. A relaxation stops, often at its first step in the second functional, once it is predicted to gain under 4 meV more in the first or 8 meV in the second, and that gain is counted. One that runs out of steps may have up to 50 meV left. The size correction (after Kumagai and Oba) uses a static permittivity of 4.1 to 9.9 by axis. Of two sites it is on the one that is lowest at a charge of +1, by 0.21 eV in PBEsol. Its other charges were started only there, and on another site its levels may differ.", "Only the nearest neighbours are listed, so longer bonds may be left out.", "The remaining notes are on the crystal's structure and ground state.", "The gap in r²SCAN is typically 20 to 30% too narrow, by our tests."], "caution": "Some of these results are doubtful; see the notes after them.", "values": {"host_band_gap_eV": 2.63, "stable_charges": [1, 0, -1], "transition_levels": [{"charges": "+1/0", "above_valence_band_eV": 0.87, "below_conduction_band_eV": 1.76}, {"charges": "0/-1", "above_valence_band_eV": 2.6, "below_conduction_band_eV": 0.03}]}, "structure": {"cell": {"a": 11.751, "b": 9.658, "c": 5.267, "beta": 112.05}, "sites": [["K", "4i", 0.1654, 0, 0.3703], ["C", "4g", 0, 0.4262, 0], ["C", "8j", 0.081, 0.3893, 0.8661], ["O", "8j", 0.0534, 0.1553, 0.8117], ["O", "8j", 0.1917, 0.2518, 0.6901], ["N", "4i", 0.3708, 0, 0.2082], ["N", "8j", 0.1105, 0.2586, 0.7871]], "relaxed_in": "r²SCAN", "starting_structure": "a measured one from the Crystallography Open Database"}, "ground_state": {"method": "r²SCAN", "program": "our DFT code", "energy_above_hull_meV_per_atom": 700, "magnetic_order": "none"}, "notes_on_the_results": {"notes": ["VASP then ran DD-RSH-CAM on three of the defect's structures and on the perfect cell, with the atoms held. Those are the states that were stable in r²SCAN or might become so, and the hybrid hasn't tested any other charge. The valence-band top is the perfect cell's highest level, moved by DD-RSH-CAM's own step from its k-point to the true top, and the gap of 2.6 eV is DD-RSH-CAM's by our DFT code. The step from the perfect cell's highest filled level to the valence-band top is 0.46 eV, by two DD-RSH-CAM runs in our DFT code on r²SCAN's structures: the perfect supercell at its one k-point, and the crystal's own cell on a k-mesh. Having only one k-point shifts that level, usually downwards through the exact exchange, and counting the step from it cancels that error. DD-RSH-CAM's share of exact exchange falls from 100% at short range to 28% at long range, which is the inverse of the crystal's electronic permittivity, and is half way between at 0.4 Å.", "As the Fermi level rises through the gap, the defect's charge goes from +1 to 0, then −1. (+1/0) lies 0.87 eV above the valence-band top and 1.76 eV below the conduction-band bottom. (0/−1) lies 2.60 eV above the valence-band top and 0.03 eV below the conduction-band bottom.", "Counting from the valence-band top, the study from r²SCAN's energies, in HSE06's gap of 1.6 eV, has (+1/0) at 0.43 eV; (0/−1) at 1.51 eV. That puts (+1/0) 1.17 eV and (0/−1) 0.09 eV below HSE06's conduction-band bottom. Not all of that study's levels are settled. That study's figures are by VASP.", "At a charge of +1, it has 1 N at 1.78 Å, where O had 1 N at 1.24 Å, and lies 0.4 Å off the site. At a charge of 0, with one unpaired electron and 61% of the atoms' spin on one O and two N, it has 1 N at 1.79 Å, where O had 1 N at 1.24 Å, and lies 0.3 Å off the site. At a charge of −1, it has 1 N at 2.20 Å, where O had 1 N at 1.24 Å, and lies 0.5 Å off the site.", "At a charge of 0, DD-RSH-CAM leaves a force of 1.6 eV/Å, net of any in the perfect cell, on an atom, so that state might gain up to some tenths of an eV by relaxing.", "The level (0/−1) lies so near the conduction-band bottom that the charge −1 may not be stable. In our tests on nine oxides of Zn, Cd or main-group metals, DD-RSH-CAM's gap was always wider than the measured one, by 0.7 eV on average. So this gap may be too wide, and levels may lie nearer one edge or both than is given."]}, "run_times": {"this_property": ["Our DFT code, r²SCAN DFPT permittivity and Born charges with their ground state (22 atoms, 90 k-points, further k-points of its own for the field's response): 1.8 min on 16 vCPUs (Intel Xeon).", "Our DFT code, RPA@r²SCAN dielectric matrix at one q-point with its ground state (22 atoms, 2 k-points, 1,156 empty bands, 150 eV screening cutoff): 32 s on 16 vCPUs (Intel Xeon).", "Our DFT code, DD-RSH-CAM single point (22 atoms, 75 k-points): 4.5 min on 16 vCPUs (AMD EPYC).", "Our DFT code, DD-RSH-CAM's screened stand-in single point with band energies (22 atoms, 75 k-points, bands at 4 k-points): 6.0 min on 16 vCPUs (Intel Xeon).", "Our DFT code, r²SCAN single point (22 atoms, 36 k-points): 13 s on 4 vCPUs (Intel Xeon).", "Our DFT code, HSE06 single point with band energies (22 atoms, 75 k-points, bands at 4 k-points): 3.3 min on 16 vCPUs (AMD EPYC).", "Our DFT code, r²SCAN single point with band energies (22 atoms, 75 k-points, bands at 4 k-points): 16 s on 4 vCPUs (Intel Xeon).", "Our DFT code, r²SCAN DFPT Γ-point phonons, permittivity and Born charges with their ground state (22 atoms, 90 k-points, further k-points of its own for the field's response): 1.7 min on 16 vCPUs (AMD EPYC).", "pydefect, finite-size charge corrections, 12 runs: 2 s each on 4 vCPUs, summing to 24 s.", "Our DFT code, DD-RSH-CAM single point of the perfect supercell for the step to the valence-band top (66 atoms, 1 k-point): 38 s on 16 vCPUs (Intel Xeon).", "Our DFT code, DD-RSH-CAM single point with band edges for the step to the valence-band top (22 atoms, 80 k-points): 95 s on 16 vCPUs (Intel Xeon).", "Its runs, timed or not, include those on the perfect crystal, and the semilocal search for the defect's structures."]}}